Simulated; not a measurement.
{"formula": "NiS2", "space_group": "P2_1/c", "property": "electric field gradients and quadrupole couplings", "method": {"name": "r²SCAN+rVV10", "program": "our DFT code", "known_error": "These runs use's own PAW data, which differ from the ground state's."}, "notes": ["The gradients are for atoms at rest. Vzz is the tensor's principal value of largest size. A coupling is the size of eQVzz/h, for the isotope's tabulated quadrupole moment Q (Stone, IAEA, INDC(NDS)-0833, 2021)."], "caution": "Some of these results are doubtful; see the notes after them.", "values": {"sites": {"Ni": {"Vzz_1e21_V_per_m2": -14.7, "asymmetry": 0.11, "isotope": "61Ni", "quadrupole_coupling_size_MHz": 57.5, "highest_NQR_line_MHz": 28.8}, "S": {"Vzz_1e21_V_per_m2": 18.8, "asymmetry": 0.49, "Vzz_axis": "towards a neighbouring S", "isotope": "33S", "quadrupole_coupling_size_MHz": 31.5, "highest_NQR_line_MHz": 16.4}}}, "structure": {"cell": {"a": 3.913, "b": 5.227, "c": 5.32, "beta": 114.83}, "sites": [["Ni", "2a", 0, 0, 0], ["S", "4e", 0.1593, 0.1171, 0.6713]], "relaxed_in": "r²SCAN+rVV10", "starting_structure": "a calculated one from the Alexandria database"}, "ground_state": {"method": "r²SCAN+rVV10", "program": "our DFT code", "energy_above_hull_meV_per_atom": 109, "magnetic_order": "none"}, "notes_on_the_results": {"notes": ["By Löwdin's projections in our DFT code, S's p orbital along the axis of Vzz holds 1.11 electrons, and the two across it 1.62 each on average. These counts move charge from anions to cations, so they compare only between sites with like neighbours, and to about 0.03 electron. In our tests such counts followed large changes of a gradient, but not always those of about 10%.", "The gradient at Ni is less sure than the known error says. In our repeats of gradients over 0.3 × 10²¹ V/m² that passed our other checks, our DFT code's and VASP's sizes differed by over a quarter at 17 of 48 sites of Ni, against 4% of the sites of most other elements.", "At Ni, a coarser mesh of k-points may change the gradient by up to a quarter, or by 0.04 × 10²¹ V/m² where it is small.", "The remaining notes are on the crystal's structure and ground state.", "The crystal lies 109 meV per atom above another structure of this formula, a measured one (COD 9008392) in space group Pa-3.", "The ground state's bands, in r²SCAN+rVV10, touch or overlap only slightly, and that functional can close a real gap."]}, "run_times": {"this_property": ["Our DFT code, r²SCAN+rVV10 single point with electric field gradients (6 atoms, 3,872 k-points): 97 s on 4 vCPUs (Intel Xeon).", "Our DFT code, r²SCAN+rVV10 single point with electric field gradients on a coarser k-mesh as a check (6 atoms, 1,872 k-points): 48 s on 4 vCPUs (Intel Xeon).", "Our DFT code, r²SCAN+rVV10 single point (6 atoms, 384 k-points): 23 s on 4 vCPUs (AMD EPYC).", "Together these used 11 vCPU-minutes."]}}